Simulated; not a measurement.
{"formula": "HfRh4Zn2Ga", "space_group": "P4/mmm", "property": "Bader charges", "method": {"name": "r²SCAN, with Bader's analysis of the density", "program": "our DFT code", "known_error": "In our tests on over 100 crystals, our DFT code's and VASP's mean charges of an element differed by 0.01 e in the median, and by about 0.3 e at most, in perchlorates, where our DFT code's match a calculation with all the electrons."}, "notes": ["Sites are numbered by element in the order of the structure's list, and are given only where an element's atoms differ by 0.05 e or more.", "A Bader charge is not an oxidation state: in a salt it's usually smaller, and in an alloy it also counts how the atoms share the space.", "Our own script averages the atoms' charges, and gives any maximum of the density on a bond between two like atoms of a non-metal or metalloid to those atoms.", "Electrons between the atoms, as in an electride, count as an atom's unless the density has a maximum there.", "The values leave out spin–orbit coupling."], "structure": {"cell": {"a": 4.292, "c": 6.166}, "sites": [["Hf", "1a", 0, 0, 0], ["Rh", "4i", 0, 0.5, 0.262], ["Zn", "1b", 0, 0, 0.5], ["Zn", "1c", 0.5, 0.5, 0], ["Ga", "1d", 0.5, 0.5, 0.5]], "relaxed_in": "r²SCAN", "starting_structure": "a calculated one from the Open Quantum Materials Database"}, "values": {"mean_charges_e": {"Hf": 1.75, "Rh": -0.77, "Zn": 0.37, "Ga": 0.58}, "charges_of_unlike_sites_e": {"Zn1": 0.43, "Zn2": 0.32}, "mean_basin_volumes_Å3": {"Hf": 11.8, "Rh": 17.1, "Zn": 11.0, "Ga": 11.3}}, "ground_state": {"method": "r²SCAN", "program": "our DFT code", "energy_above_hull_meV_per_atom": 0, "magnetic_order": "none"}, "run_times": {"this_property": ["Our DFT code, r²SCAN single point with Bader charges (8 atoms, 768 k-points): 20 s on 4 vCPUs (AMD EPYC)."]}}